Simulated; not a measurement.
{"formula": "CaCuP", "space_group": "P-6m2", "property": "plasma frequency and Fermi velocity", "method": {"name": "r²SCAN", "program": "The DFT code and BoltzTraP2 26.3.1", "known_error": "In our tests on 28 metals, its plasma frequencies missed the measured ones by 13% in the median and were mostly too high, most of all in the magnets Fe and FeSn, at 1.7 and 2.6 times the measured."}, "notes": ["BoltzTraP2 interpolated the bands from 297 irreducible k-points. The sums over the Fermi surface are at 300 K, without spin–orbit coupling. The plasma frequency is Drude's, unscreened. All electrons are taken to have one mean free path λ, which isn't calculated. Correlations that make electrons heavier are left out."], "caution": "The crystal's structure or ground state is in some doubt; see the notes after the results.", "values": {"plasma_frequency_eV": 2.67, "rms_fermi_velocity_1e5_m_per_s": 4.15, "resistivity_times_mean_free_path_1e-16_ohm_m2": 33.0, "lowest_plasma_frequency_eV": 2.11, "highest_plasma_frequency_eV": 2.92, "resistivity_times_mean_free_path_along_best_axis_1e-16_ohm_m2": 31.3, "resistivity_times_mean_free_path_along_worst_axis_1e-16_ohm_m2": 37.2}, "structure": {"cell": {"a": 3.962, "c": 4.087}, "sites": [["Ca", "1a", 0, 0, 0], ["Cu", "1d", "1/3", "2/3", 0.5], ["P", "1f", "2/3", "1/3", 0.5]], "relaxed_in": "r²SCAN", "starting_structure": "a calculated one from the Alexandria database"}, "ground_state": {"method": "r²SCAN", "program": "dft", "energy_above_hull_meV_per_atom": 33, "magnetic_order": "none"}, "notes_on_the_results": {"notes": ["The plasma frequency is 2.92 eV in the ab plane and 2.11 along c, with a root mean square of 2.67. On their own k-mesh, these sums have 0.29 states per eV and atom at the Fermi level.", "The resistivity times λ is 31.3 × 10⁻¹⁶ Ω m² in the ab plane and 37.2 along c, with a harmonic mean of 33.0.", "The remaining notes are on the crystal's structure and ground state.", "The crystal lies 33 meV per atom above another structure of this formula, one from the Materials Project in space group P6_3/mmc."]}, "run_times": {"this_property": ["r²SCAN single point with band energies, 3 runs (3 atoms, 10×10×10 k-mesh): from 12 s (bands at 320 k-points) to 18 s (bands at 297 k-points) on 4 vCPUs, summing to 47 s.", "BoltzTraP2, band interpolation and Boltzmann transport, 2 runs (3 atoms, 3 bands): 8 s (133 irreducible k-points) and 11 s (297 irreducible k-points) on 4 vCPUs (Intel Xeon).", "Together these used 4.4 vCPU-minutes."]}}